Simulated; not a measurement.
{"formula": "NaCuZrSe3", "space_group": "Pnma", "property": "band gap", "method": {"name": "HSE06, without phonons or spin–orbit coupling, but for the values that name the coupling", "program": "dft", "known_error": "In our tests on nine compounds of Cu with an early transition metal, HSE06 was usually too wide, by 0.3 eV on average, and in two such oxides of Ag it was within 0.25."}, "values": {"band_gap_eV": 1.04, "gap_type": "direct", "valence_top_at": "Γ", "conduction_bottom_at": "Γ", "least_direct_gap_eV": 1.04, "band_gap_with_spin_orbit_eV": 1.02}, "measured": ["The measured optical gap is 1 eV, at an unstated temperature, by diffuse reflectance, on a powder, taken here to be of the form with space group Pnma (Tassanov et al., Chemistry of Materials, 2026).", "A measured optical gap includes the effect of vibrations, which usually narrow it, by as much as 1 eV in the widest gaps. The exciton's binding lowers it too, and only some calculations include that. It can lie above a calculated one where the gap is indirect or forbidden, or where it is read from a Tauc plot, which depends on the kind of transition that is assumed.", "Measured: band gap 1.0 eV (powder, diffuse reflectance).", "Measured: optical gap 1.0 eV (at an unstated temperature, by diffuse reflectance, on a powder)."], "structure": {"cell": {"a": 13.595, "b": 3.852, "c": 10.323}, "sites": [["Na", "4c", 0.2281, 0.25, 0.0443], ["Cu", "4c", 0.493, 0.25, 0.5907], ["Zr", "4c", 0.0099, 0.25, 0.3218], ["Se", "4c", 0.1037, 0.25, 0.5643], ["Se", "4c", 0.3633, 0.25, 0.7512], ["Se", "4c", 0.3955, 0.25, 0.3826]], "relaxed_in": "r²SCAN", "starting_structure": "a calculated one from the Materials Project"}, "ground_state": {"method": "r²SCAN", "program": "dft", "energy_above_hull_meV_per_atom": 0, "band_gap_eV": 0.51, "magnetic_order": "none"}, "notes_on_the_results": {"notes": ["The gap with spin–orbit coupling is HSE06's, less the 0.02 eV that the coupling takes from the gap in r²SCAN on this structure."]}, "run_times": {"this_property": ["HSE06 single point with band energies (24 atoms, 32 k-points, bands at 2 k-points): 65 s on 32 vCPUs (Intel Xeon).", "r²SCAN+SOC single point with band energies (24 atoms, 36 k-points, with a search for the band edges over many further k-points): 46 s on 16 vCPUs (AMD EPYC).", "Together these used 47 vCPU-minutes.", "Of these, the runs added for a study of the band edges with spin–orbit coupling (methods run: r²SCAN+SOC) used 12 vCPU-minutes.", "A calculation may also rest on runs that weren't added for it."]}}